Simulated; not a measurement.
{"formula": "Ti2NbPt3", "space_group": "Imma", "property": "magnetic ground state among collinear orders", "method": {"name": "r²SCAN", "program": "dft", "known_error": "On metals with no moment on V to Ni or in an f shell in our tests, it told rightly whether a magnet has a net moment or is an antiferromagnet in 4 of 7, gave moments to 7 of 18 that have no magnetic order, and made weak magnets' moments several times too large. Its competing phases and elements may have used any of our builds. Put on one zero, their energies agreed within 0.13 meV per atom in nine of ten, but about one magnetic run in fifty ended in another state."}, "notes": ["The moments are spins alone, and a site's is that within a sphere whose radius is about 0.4 of its atom's shortest bond.", "A label such as Ti1 counts that element's sites, in the structure's order.", "The values with spin–orbit coupling rest on a further run, with no atom moved and the spins started along c. All the others leave it out.", "The polarisation is averaged over about 0.1 eV.", "r²SCAN can give a metal moments that are too large, or that the real one lacks, and can choose the wrong order."], "caution": "Some of these results are doubtful; see the notes after them.", "structure": {"cell": {"a": 3.974, "b": 7.925, "c": 11.9}, "sites": [["Ti", "4e", 0, 0.25, 0.165], ["Ti", "4e", 0, 0.25, 0.5056], ["Nb", "4e", 0, 0.25, 0.8291], ["Pt", "4a", 0, 0, 0], ["Pt", "8h", 0, 0.0083, 0.3342]], "relaxed_in": "r²SCAN", "starting_structure": "a calculated one from the Alexandria database"}, "values": {"magnetic_order": "ferromagnetic", "kind_of_order_is_decided_in_this_method": false, "net_moment_μB_per_formula_unit": 1.04, "magnetisation_T": 0.13, "site_moments_μB": {"Ti1": 0.57, "Ti2": 0.38, "Nb": -0.06}, "spin_polarisation_at_fermi_level_percent": 7, "with_spin_orbit": {"sizes_of_spin_moments_μB": {"Ti": {"from": 0.41, "to": 0.59}}, "net_spin_moment_μB_per_formula_unit": 1.1}, "without_it_on_the_same_k_points": {"sizes_of_spin_moments_μB": {"Ti": {"from": 0.41, "to": 0.59}}, "net_spin_moment_μB_per_formula_unit": 1.12}, "list_of_orders": [{"order": "spins opposed in none of the Ti1–Ti1 pairs at 2.83 Å, half of the Ti2–Ti2 pairs at 3.97 Å and all of the Ti1–Ti1 pairs at 5.58 Å", "energy_meV_per_magnetic_atom": -0.1}, {"order": "parallel spins", "energy_meV_per_magnetic_atom": 0}, {"order": "spins opposed in none of the Ti1–Ti1 pairs at 2.83 Å, 1/4 of the Ti2–Ti2 pairs at 3.97 Å and half of the Ti1–Ti1 pairs at 5.58 Å", "energy_meV_per_magnetic_atom": 3.6}, {"order": "spins opposed in all of the Ti1–Ti1 pairs at 2.83 Å, half of the Ti2–Ti2 pairs at 3.97 Å and all of the Ti1–Ti1 pairs at 5.58 Å (0.4 μB on Ti)", "energy_meV_per_magnetic_atom": 18.0}]}, "ground_state": {"method": "r²SCAN", "program": "dft", "energy_above_hull_meV_per_atom": 21}, "notes_on_the_results": {"notes": ["By their coarse meshes of k-points, the list's energies can be several meV off.", "The magnetic order is undecided, since the lowest states are too close to rank with confidence. One of them has opposed spins and no net moment, and the values are for another.", "No state is clearly lower than this one, of those found from 21 collinear starts. The list's distances and energies, per Ti, are from rougher runs with fewer k-points, on the structure relaxed from parallel spins. With the two compared states relaxed and with the full k-points, the best other state lies 0.1 meV per Ti lower. That is so slight that parallel spins are shown by convention. The list leaves out further states, from +13.3 up."]}}